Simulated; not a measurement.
{"formula": "Sr3Co2O6", "space_group": "C2", "property": "relaxed structure and formation energy", "method": {"name": "r²SCAN+U (U = 2.3 eV on Co)", "program": "dft", "known_error": "On oxides and halides with a U in our tests, it missed measured formation enthalpies by 0.03 eV per atom and volumes by 1% on average. Its competing phases and elements may have used any of our builds. Put on one zero, their energies agreed within 0.13 meV per atom in nine of ten, but about one magnetic run in fifty ended in another state."}, "notes": ["A learned potential took the relaxation's first steps, and DFT finished it. No distortion of lower symmetry was looked for, except any that an order of spins or orbitals brings, so the crystal may be unstable against one.", "The hull is built from a list of measured and predicted phases of these elements, in the same method. Most of those were relaxed by a learned potential and then loosely by DFT, which in a few left the potential's cell as it was.", "The energies of the metals with a U, and of O₂, F₂ and Cl₂, each have a shift that is fitted to measured formation enthalpies.", "The states at the Fermi level are averaged over about 0.1 eV.", "A label such as Sr1 counts that element's sites, in the structure's order.", "The crystal's structure is within 0.1 Å of space group Immm.", "The formation energy is relative to fcc Sr (ferromagnetic in r²SCAN, unlike the real metal; the moments lower that metal by about 8 meV per Sr atom), Co's fitted energy and O₂'s fitted energy.", "r²SCAN+U can choose the wrong magnetic order, or give one to a crystal that really has none.", "With a U, an order of the d orbitals can distort a crystal far more than it really does."], "caution": "Some of these results are doubtful; see the notes after them.", "values": {"formation_energy_eV_per_atom": -2.248, "energy_above_hull_meV_per_atom": 38, "band_gap_eV": 0.0, "states_at_fermi_level_per_eV_per_atom": 0.07, "unenhanced_sommerfeld_coefficient_mJ_per_K2_per_mol_of_atoms": 0.16, "density_g_per_cm3": 5.38, "volume_Å3_per_atom": 13.39, "magnetic_order": "antiferromagnetic", "kind_of_order_is_decided_in_this_method": false, "net_moment_μB_per_formula_unit": 0.0, "dimensions_of_bonding": 3, "is_polar": false, "nearest_neighbours_Å": {"Co–O": 1.78, "Sr–O": 2.36}, "neighbours": {"Sr1": "8 O (4 at 2.53, 2 at 2.58 and 2 at 2.59 Å) [SrO₈ cube]", "Sr2": "10 O at 2.58 to 2.74 Å", "Sr3 and Sr4": "9 O at 2.58 to 2.77 Å", "Sr5": "7 O (1 at 2.36, 2 at 2.52 and 4 at 2.66 Å)", "Co1 and Co2": "5 O at 1.92 to 2.04 Å [CoO₅ square pyramid]", "Co3": "5 O (1 at 1.78, 1 at 1.80 and 3 at 1.95 Å) [CoO₅ square pyramid]", "O1, O3, O5 and O6": "2 Co at 1.92 to 1.97 Å (165 to 170° apart) and 4 Sr at 2.52 to 2.74 Å", "O2 and O4": "2 Co (1 at 1.78 to 1.80 and 1 at 2.04 Å) (163 to 166° apart) and 4 Sr at 2.58 to 2.77 Å", "O7 and O8": "1 Co at 1.93 Å and 5 Sr at 2.58 to 2.77 Å", "O9": "1 Co at 1.95 Å and 5 Sr (1 at 2.36 and 4 at 2.70 to 2.75 Å)"}, "shortest_distances_of_other_pairs_Å": {"Sr–Co": 3.16, "Sr–Sr": 3.58, "Co–Co": 3.74}, "lowest_mixture_of_other_formulas": [{"formula": "Sr2Co2O5", "space_group": "Pnma", "share_of_atoms": 0.818, "formation_energy_eV_per_atom": -2.108, "structure_is_from": "the Materials Project"}, {"formula": "SrO", "space_group": "Fm-3m", "share_of_atoms": 0.182, "formation_energy_eV_per_atom": -3.05, "structure_is_from": "the Materials Project"}], "energy_above_that_mixture_meV_per_atom": 30}, "measured": ["Measured on Sr3Co2O6 (R-3c): saturation moment per atom 0.4091 μB (powder, in a saturating field, SQUID magnetometry)."], "structure": {"cell": {"a": 23.126, "b": 3.866, "c": 11.323, "beta": 119.22}, "sites": [["Sr", "2a", 0, 0, 0], ["Sr", "4c", 0.0007, 0.9996, 0.6847], ["Sr", "4c", 0.18, 0.0033, 0.8477], ["Sr", "4c", 0.18, 0.9959, 0.5122], ["Sr", "4c", 0.189, 0.9993, 0.1897], ["Co", "4c", 0.0964, 0.4959, 0.2619], ["Co", "4c", 0.0969, 0.5033, 0.9324], ["Co", "4c", 0.0977, 0.5006, 0.5973], ["O", "4c", 0.0004, 0.4997, 0.8565], ["O", "4c", 0.0828, 0.5009, 0.4272], ["O", "4c", 0.0849, 0.9996, 0.5859], ["O", "4c", 0.0858, 0.4969, 0.7427], ["O", "4c", 0.0964, 0.0014, 0.2467], ["O", "4c", 0.0969, 0.998, 0.9475], ["O", "4c", 0.1923, 0.4994, 0.032], ["O", "4c", 0.192, 0.4996, 0.3542], ["O", "4c", 0.1941, 0.4998, 0.6927]], "relaxed_in": "r²SCAN+U (U = 2.3 eV on Co)", "before_relaxation": {"source": "a calculated one from the Materials Project", "space_group": "Immm", "cell": {"a": 3.891, "b": 11.438, "c": 20.423}, "sites": [["Sr", "2a", 0, 0, 0], ["Sr", "4g", 0, 0.3162, 0], ["Sr", "4i", 0, 0, 0.1894], ["Sr", "8l", 0, 0.3317, 0.1801], ["Co", "4i", 0, 0, 0.4021], ["Co", "8l", 0, 0.3335, 0.403], ["O", "4h", 0, 0.3544, 0.5], ["O", "4i", 0, 0, 0.3058], ["O", "4j", 0.5, 0, 0.4171], ["O", "8l", 0, 0.1495, 0.0969], ["O", "8l", 0, 0.1564, 0.4138], ["O", "8l", 0, 0.3388, 0.3071]]}}, "notes_on_the_results": {"notes": ["The crystal's relaxation began in space group Immm with 33 atoms in the primitive cell, and didn't keep that symmetry.", "Through its 7 to 10 O, each Sr shares faces with 2 to 5 Sr and 0 to 4 Co, edges with 1 to 7 Sr and 0 to 8 Co, and corners with 6 to 10 Sr and 0 to 1 Co. Through its 5 O, each Co shares faces with 4 Sr, edges with 4 Sr, and corners with 1 Sr and 4 Co (Co–O–Co 163 to 170°).", "The crystal lies 38 meV per atom above another structure of this formula, one from the Materials Project in space group R-3c. That structure has a formation energy of −2.286 eV per atom and 12.6 Å³ per atom, and is listed with 22 atoms in its primitive cell. On its own mesh of k-points, that structure's gap is 1.6 eV in r²SCAN+U (a full calculation may find another magnetic order, and a gap that differs by about 1 eV). The Materials Project or the COD lists a sample in that space group.", "The magnetic order is undecided, since the lowest states are too close to rank with confidence.", "Occupations of the d shells' natural orbitals, out of 1 for each spin, with U = 2.3 eV on Co: Co3, majority 1.00 × 2, 0.99 × 2, 0.82 and minority 0.99, 0.45, 0.28, 0.26, 0.22; Co2, majority 1.00 × 2, 0.99, 0.96, 0.77 and minority 0.99, 0.98, 0.28, 0.12, 0.11; Co1, majority 1.00, 0.99 × 2, 0.96, 0.78 and minority 0.99, 0.98, 0.27, 0.13, 0.11.", "The electrons with a U may settle in several states, and this is the lowest that a search found in this cell. The orbitals with a U have less symmetry than the starting structure, and the atoms were free to follow.", "The crystal comes out as a metal with its U, which suits insulators: a U favours moments, and an order of charges or orbitals that would open a gap can be missed."]}, "run_times": {"relaxation_and_ground_state": ["The learned potential PET-OMat, first guess at the structure, which DFT may not use (33 atoms): 8 s on 4 vCPUs (AMD EPYC).", "r²SCAN+U single point, 6 runs (33 atoms): from 63 s (48 k-points, light settings) to 4.5 min (24 k-points, spin-polarised) on 4 vCPUs (Intel Xeon), summing to 16 min.", "r²SCAN+U single point, 34 runs (spin-polarised): from 16 s (33 atoms, 48 k-points, light settings) to 1.9 min (66 atoms, 24 k-points, light settings) on 16 vCPUs, summing to 28 min.", "r²SCAN+U search for the lowest filling of the orbitals, 2 runs (33 atoms, spin-polarised, light settings): 33 min (10 k-points) and 73 min (15 k-points) on 4 vCPUs (Intel Xeon).", "r²SCAN+U search for the lowest filling of the orbitals, 2 runs (33 atoms, spin-polarised, light settings): 36 s (10 k-points) and 6.5 min (15 k-points) on 16 vCPUs (AMD EPYC).", "r²SCAN+U relaxation, 12 runs (33 atoms): from 42 s (120 k-points, 9 steps) to 13 min (225 k-points, spin-polarised, 5 steps) on 16 vCPUs, summing to 58 min.", "r²SCAN+U single point with band energies (33 atoms, 225 k-points, bands at 272 k-points, spin-polarised): 4.3 min on 16 vCPUs (AMD EPYC).", "Together these used 34 vCPU-hours."]}}